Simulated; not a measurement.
{"series": "HCl splitting across the bonds of amorphous Al₂SiO₅", "what_changes": "the bond", "about": "These values are gathered from the members' own records, and the series may have further members that aren't given here. A pair of members is compared in the methods that have both. The methods disagree on it if two put it in opposite orders, each by more than any stated margin, and it's otherwise too close to tell if one is within that margin. Signs are counted likewise. A percentage is null where the mean size is within the margin. Agreement between methods doesn't show that they're right.", "quantities": [{"quantity": "the lowest top over the free gas, in eV", "methods_and_checks": ["Plane-wave PAW DFT in VASP 6.6.1, at Γ, in periodic amorphous cells with no surface, which a learned potential quenched or annealed and DFT relaxed. The learned potential PET-MAD searched the bonds, and r²SCAN+rVV10 repeated a few. The other methods are single points at its structures. A molecule H–Y splits across a bond M–X, to give M–Y and X–H. It reacts, with no second one to help it, and energies have no zero-point term. A top is a path's highest saddle, and its barrier counts from the lowest minimum found before it, inside the film. A lowest value is among the few bonds that DFT repeated, and a typical one is a mean over about three near the potential's median. Energies over the free gas include the strain of making room in a cell of fixed volume, which a surface would spare, and which can outweigh the bonds' own energies in a dense film or for a large molecule. At a metal, Y usually ends among several cations, of which M is only one and needn't be the nearest, so a film's different bonds can give much the same products. In a silicate X may have no second Si, so that the reaction there cuts no bridge between two Si. These reactions missed our thin check against measurements: the lowest energies of reaction were about 1.1 eV (530%) too low, the measured ones lay between our lowest and typical ones, and one of three orders was wrong. In small molecules all four functionals put such tops about 0.2 eV (15%) under CCSD(T)'s, so their agreement doesn't bound the error. A typical value is also unsure by about 0.2 eV (11 to 27%), from the choice of bonds. In films with a metal, a harder search moved values by up to 0.4 eV (about half their size), and a large molecule's typical ones by far more."], "members": [{"member": "Al–O", "note": "Of the 5 bonds studied, the molecule falls apart from a start with the bond already open at 1 and falls apart with no barrier once it's put there at 1. The lowest start from which it falls apart lies about 0.1 eV over the free gas, in r²SCAN+rVV10. By the potential, the molecule splits at another bond first at 4 of 24 random bonds, so it may have easier ways to react.", "r²SCAN+rVV10": -0.3, "r²SCAN": 0.02, "rev-vdW-DF2": -0.2, "PBE0-D3(BJ)": -0.27}, {"member": "Si–O", "note": "Of the 6 bonds studied, the molecule splits at another bond first at 2 and falls apart with no barrier once it's put there at 1. The lowest start with no barrier lies about 1.0 eV over the free gas, in r²SCAN+rVV10. M and X stay bonded. With the gas taken from the path's start, the film relaxes to a form 0.13 eV over its first, so energies over the bare film may be too high by as much, and the barrier off by as much.", "r²SCAN+rVV10": 0.87, "r²SCAN": 1.19, "rev-vdW-DF2": 1.07, "PBE0-D3(BJ)": 0.88}], "agreement": {"margin": 0.1, "all methods": {"on_each_member's_sign": {"agree": 1, "disagree": 0, "too_close_to_tell": 1}, "on_each_pair's_order": {"agree": 1, "disagree": 0}}, "r²SCAN against r²SCAN+rVV10": {"on_each_member's_sign": {"agree": 1, "disagree": 0, "too_close_to_tell": 1}, "on_each_pair's_order": {"agree": 1, "disagree": 0}, "mean_difference": 0.32, "mean_absolute_difference_as_percent_of_the_mean_size": 54.7, "mean_absolute_difference_in_changes_between_members_as_percent_of_their_mean_size": 0.0}, "rev-vdW-DF2 against r²SCAN+rVV10": {"on_each_member's_sign": {"agree": 2, "disagree": 0}, "on_each_pair's_order": {"agree": 1, "disagree": 0}, "mean_difference": 0.15, "mean_absolute_difference_as_percent_of_the_mean_size": 25.6, "mean_absolute_difference_in_changes_between_members_as_percent_of_their_mean_size": 8.5}, "PBE0-D3(BJ) against r²SCAN+rVV10": {"on_each_member's_sign": {"agree": 2, "disagree": 0}, "on_each_pair's_order": {"agree": 1, "disagree": 0}, "mean_difference": 0.02, "mean_absolute_difference_as_percent_of_the_mean_size": 3.4, "mean_absolute_difference_in_changes_between_members_as_percent_of_their_mean_size": 1.7}}}, {"quantity": "the barrier at the bond with the lowest top, in eV", "methods_and_checks": ["Plane-wave PAW DFT in VASP 6.6.1, at Γ, in periodic amorphous cells with no surface, which a learned potential quenched or annealed and DFT relaxed. The learned potential PET-MAD searched the bonds, and r²SCAN+rVV10 repeated a few. The other methods are single points at its structures. A molecule H–Y splits across a bond M–X, to give M–Y and X–H. It reacts, with no second one to help it, and energies have no zero-point term. A top is a path's highest saddle, and its barrier counts from the lowest minimum found before it, inside the film. A lowest value is among the few bonds that DFT repeated, and a typical one is a mean over about three near the potential's median. Energies over the free gas include the strain of making room in a cell of fixed volume, which a surface would spare, and which can outweigh the bonds' own energies in a dense film or for a large molecule. At a metal, Y usually ends among several cations, of which M is only one and needn't be the nearest, so a film's different bonds can give much the same products. In a silicate X may have no second Si, so that the reaction there cuts no bridge between two Si. These reactions missed our thin check against measurements: the lowest energies of reaction were about 1.1 eV (530%) too low, the measured ones lay between our lowest and typical ones, and one of three orders was wrong. In small molecules all four functionals put such tops about 0.2 eV (15%) under CCSD(T)'s, so their agreement doesn't bound the error. A typical value is also unsure by about 0.2 eV (11 to 27%), from the choice of bonds. In films with a metal, a harder search moved values by up to 0.4 eV (about half their size), and a large molecule's typical ones by far more."], "members": [{"member": "Al–O", "note": "Of the 5 bonds studied, the molecule falls apart from a start with the bond already open at 1 and falls apart with no barrier once it's put there at 1. By the potential, the molecule splits at another bond first at 4 of 24 random bonds, so it may have easier ways to react.", "r²SCAN+rVV10": 0.35, "r²SCAN": 0.35, "rev-vdW-DF2": 0.37, "PBE0-D3(BJ)": 0.34}, {"member": "Si–O", "note": "Of the 6 bonds studied, the molecule splits at another bond first at 2 and falls apart with no barrier once it's put there at 1. M and X stay bonded. With the gas taken from the path's start, the film relaxes to a form 0.13 eV over its first, so energies over the bare film may be too high by as much, and the barrier off by as much.", "r²SCAN+rVV10": 0.6, "r²SCAN": 0.61, "rev-vdW-DF2": 0.6, "PBE0-D3(BJ)": 0.59}], "agreement": {"margin": 0.1, "all methods": {"on_each_member's_sign": {"agree": 2, "disagree": 0}, "on_each_pair's_order": {"agree": 1, "disagree": 0}}, "r²SCAN against r²SCAN+rVV10": {"on_each_member's_sign": {"agree": 2, "disagree": 0}, "on_each_pair's_order": {"agree": 1, "disagree": 0}, "mean_difference": 0.005, "mean_absolute_difference_as_percent_of_the_mean_size": 1.1, "mean_absolute_difference_in_changes_between_members_as_percent_of_their_mean_size": 4.0}, "rev-vdW-DF2 against r²SCAN+rVV10": {"on_each_member's_sign": {"agree": 2, "disagree": 0}, "on_each_pair's_order": {"agree": 1, "disagree": 0}, "mean_difference": 0.01, "mean_absolute_difference_as_percent_of_the_mean_size": 2.1, "mean_absolute_difference_in_changes_between_members_as_percent_of_their_mean_size": 8.0}, "PBE0-D3(BJ) against r²SCAN+rVV10": {"on_each_member's_sign": {"agree": 2, "disagree": 0}, "on_each_pair's_order": {"agree": 1, "disagree": 0}, "mean_difference": -0.01, "mean_absolute_difference_as_percent_of_the_mean_size": 2.1, "mean_absolute_difference_in_changes_between_members_as_percent_of_their_mean_size": 0.0}}}, {"quantity": "the lowest energy of reaction, in eV", "methods_and_checks": ["Plane-wave PAW DFT in VASP 6.6.1, at Γ, in periodic amorphous cells with no surface, which a learned potential quenched or annealed and DFT relaxed. The learned potential PET-MAD searched the bonds, and r²SCAN+rVV10 repeated a few. The other methods are single points at its structures. A molecule H–Y splits across a bond M–X, to give M–Y and X–H. It reacts, with no second one to help it, and energies have no zero-point term. A top is a path's highest saddle, and its barrier counts from the lowest minimum found before it, inside the film. A lowest value is among the few bonds that DFT repeated, and a typical one is a mean over about three near the potential's median. Energies over the free gas include the strain of making room in a cell of fixed volume, which a surface would spare, and which can outweigh the bonds' own energies in a dense film or for a large molecule. At a metal, Y usually ends among several cations, of which M is only one and needn't be the nearest, so a film's different bonds can give much the same products. In a silicate X may have no second Si, so that the reaction there cuts no bridge between two Si. These reactions missed our thin check against measurements: the lowest energies of reaction were about 1.1 eV (530%) too low, the measured ones lay between our lowest and typical ones, and one of three orders was wrong. In small molecules all four functionals put such tops about 0.2 eV (15%) under CCSD(T)'s, so their agreement doesn't bound the error. A typical value is also unsure by about 0.2 eV (11 to 27%), from the choice of bonds. In films with a metal, a harder search moved values by up to 0.4 eV (about half their size), and a large molecule's typical ones by far more."], "members": [{"member": "Al–O", "note": "M and X stay bonded.", "r²SCAN+rVV10": -1.19, "r²SCAN": -0.85, "rev-vdW-DF2": -0.94, "PBE0-D3(BJ)": -1.2}, {"member": "Si–O", "r²SCAN+rVV10": 0.01, "r²SCAN": 0.33, "rev-vdW-DF2": 0.2, "PBE0-D3(BJ)": -0.04}], "agreement": {"margin": 0.1, "all methods": {"on_each_member's_sign": {"agree": 1, "disagree": 0, "too_close_to_tell": 1}, "on_each_pair's_order": {"agree": 1, "disagree": 0}}, "r²SCAN against r²SCAN+rVV10": {"on_each_member's_sign": {"agree": 1, "disagree": 0, "too_close_to_tell": 1}, "on_each_pair's_order": {"agree": 1, "disagree": 0}, "mean_difference": 0.33, "mean_absolute_difference_as_percent_of_the_mean_size": 55.0, "mean_absolute_difference_in_changes_between_members_as_percent_of_their_mean_size": 1.7}, "rev-vdW-DF2 against r²SCAN+rVV10": {"on_each_member's_sign": {"agree": 1, "disagree": 0, "too_close_to_tell": 1}, "on_each_pair's_order": {"agree": 1, "disagree": 0}, "mean_difference": 0.22, "mean_absolute_difference_as_percent_of_the_mean_size": 36.7, "mean_absolute_difference_in_changes_between_members_as_percent_of_their_mean_size": 5.0}, "PBE0-D3(BJ) against r²SCAN+rVV10": {"on_each_member's_sign": {"agree": 1, "disagree": 0, "too_close_to_tell": 1}, "on_each_pair's_order": {"agree": 1, "disagree": 0}, "mean_difference": -0.03, "mean_absolute_difference_as_percent_of_the_mean_size": 5.0, "mean_absolute_difference_in_changes_between_members_as_percent_of_their_mean_size": 3.3}}}, {"quantity": "a typical top over the free gas, in eV", "methods_and_checks": ["Plane-wave PAW DFT in VASP 6.6.1, at Γ, in periodic amorphous cells with no surface, which a learned potential quenched or annealed and DFT relaxed. The learned potential PET-MAD searched the bonds, and r²SCAN+rVV10 repeated a few. The other methods are single points at its structures. A molecule H–Y splits across a bond M–X, to give M–Y and X–H. It reacts, with no second one to help it, and energies have no zero-point term. A top is a path's highest saddle, and its barrier counts from the lowest minimum found before it, inside the film. A lowest value is among the few bonds that DFT repeated, and a typical one is a mean over about three near the potential's median. Energies over the free gas include the strain of making room in a cell of fixed volume, which a surface would spare, and which can outweigh the bonds' own energies in a dense film or for a large molecule. At a metal, Y usually ends among several cations, of which M is only one and needn't be the nearest, so a film's different bonds can give much the same products. In a silicate X may have no second Si, so that the reaction there cuts no bridge between two Si. These reactions missed our thin check against measurements: the lowest energies of reaction were about 1.1 eV (530%) too low, the measured ones lay between our lowest and typical ones, and one of three orders was wrong. In small molecules all four functionals put such tops about 0.2 eV (15%) under CCSD(T)'s, so their agreement doesn't bound the error. A typical value is also unsure by about 0.2 eV (11 to 27%), from the choice of bonds. In films with a metal, a harder search moved values by up to 0.4 eV (about half their size), and a large molecule's typical ones by far more."], "members": [{"member": "Al–O", "note": "It's over 2 bonds. The potential found a path of this reaction's own at only 10 of 24 random bonds. Of the 3 typical bonds studied, the molecule falls apart from a start with the bond already open at 1. M and X stay bonded at 1 of them. A doubt at one of them: The path's own end is only 0.12 eV under its top, so the way on to the products' lowest form may pass higher.", "r²SCAN+rVV10": 3.03, "r²SCAN": 3.39, "rev-vdW-DF2": 2.96, "PBE0-D3(BJ)": 3.02}, {"member": "Si–O", "note": "It's over 2 bonds. The potential found a path of this reaction's own at only 12 of 24 random bonds. Of the 3 typical bonds studied, the molecule splits at another bond first at 1. A doubt at one of them: With the gas taken from the path's start, the film relaxes to a form 0.13 eV over its first, so energies over the bare film may be too high by as much, and the barrier off by as much. A doubt at one of them: With the gas taken from the path's start, the film relaxes to a form 0.11 eV over its first, so energies over the bare film may be too high by as much, and the barrier off by as much.", "r²SCAN+rVV10": 2.08, "r²SCAN": 2.42, "rev-vdW-DF2": 2.03, "PBE0-D3(BJ)": 2.09}], "agreement": {"margin": 0.1, "all methods": {"on_each_member's_sign": {"agree": 2, "disagree": 0}, "on_each_pair's_order": {"agree": 1, "disagree": 0}}, "r²SCAN against r²SCAN+rVV10": {"on_each_member's_sign": {"agree": 2, "disagree": 0}, "on_each_pair's_order": {"agree": 1, "disagree": 0}, "mean_difference": 0.35, "mean_absolute_difference_as_percent_of_the_mean_size": 13.7, "mean_absolute_difference_in_changes_between_members_as_percent_of_their_mean_size": 2.1}, "rev-vdW-DF2 against r²SCAN+rVV10": {"on_each_member's_sign": {"agree": 2, "disagree": 0}, "on_each_pair's_order": {"agree": 1, "disagree": 0}, "mean_difference": -0.06, "mean_absolute_difference_as_percent_of_the_mean_size": 2.3, "mean_absolute_difference_in_changes_between_members_as_percent_of_their_mean_size": 2.1}, "PBE0-D3(BJ) against r²SCAN+rVV10": {"on_each_member's_sign": {"agree": 2, "disagree": 0}, "on_each_pair's_order": {"agree": 1, "disagree": 0}, "mean_difference": 0.0, "mean_absolute_difference_as_percent_of_the_mean_size": 0.4, "mean_absolute_difference_in_changes_between_members_as_percent_of_their_mean_size": 2.1}}}, {"quantity": "a typical energy of reaction, in eV", "methods_and_checks": ["Plane-wave PAW DFT in VASP 6.6.1, at Γ, in periodic amorphous cells with no surface, which a learned potential quenched or annealed and DFT relaxed. The learned potential PET-MAD searched the bonds, and r²SCAN+rVV10 repeated a few. The other methods are single points at its structures. A molecule H–Y splits across a bond M–X, to give M–Y and X–H. It reacts, with no second one to help it, and energies have no zero-point term. A top is a path's highest saddle, and its barrier counts from the lowest minimum found before it, inside the film. A lowest value is among the few bonds that DFT repeated, and a typical one is a mean over about three near the potential's median. Energies over the free gas include the strain of making room in a cell of fixed volume, which a surface would spare, and which can outweigh the bonds' own energies in a dense film or for a large molecule. At a metal, Y usually ends among several cations, of which M is only one and needn't be the nearest, so a film's different bonds can give much the same products. In a silicate X may have no second Si, so that the reaction there cuts no bridge between two Si. These reactions missed our thin check against measurements: the lowest energies of reaction were about 1.1 eV (530%) too low, the measured ones lay between our lowest and typical ones, and one of three orders was wrong. In small molecules all four functionals put such tops about 0.2 eV (15%) under CCSD(T)'s, so their agreement doesn't bound the error. A typical value is also unsure by about 0.2 eV (11 to 27%), from the choice of bonds. In films with a metal, a harder search moved values by up to 0.4 eV (about half their size), and a large molecule's typical ones by far more."], "members": [{"member": "Al–O", "note": "It's over 3 bonds. The potential found a path of this reaction's own at only 10 of 24 random bonds. M and X stay bonded at 1 of them.", "r²SCAN+rVV10": 1.5, "r²SCAN": 1.86, "rev-vdW-DF2": 1.55, "PBE0-D3(BJ)": 1.45}, {"member": "Si–O", "note": "It's over 3 bonds. The potential found a path of this reaction's own at only 12 of 24 random bonds. A doubt at one of them: With the gas taken from the path's start, the film relaxes to a form 0.13 eV over its first, so energies over the bare film may be too high by as much, and the barrier off by as much. A doubt at one of them: With the gas taken from the path's start, the film relaxes to a form 0.11 eV over its first, so energies over the bare film may be too high by as much, and the barrier off by as much.", "r²SCAN+rVV10": 1.55, "r²SCAN": 1.89, "rev-vdW-DF2": 1.6, "PBE0-D3(BJ)": 1.53}], "agreement": {"margin": 0.1, "all methods": {"on_each_member's_sign": {"agree": 2, "disagree": 0}, "on_each_pair's_order": {"agree": 0, "disagree": 0, "too_close_to_tell": 1}}, "r²SCAN against r²SCAN+rVV10": {"on_each_member's_sign": {"agree": 2, "disagree": 0}, "on_each_pair's_order": {"agree": 0, "disagree": 0, "too_close_to_tell": 1}, "mean_difference": 0.35, "mean_absolute_difference_as_percent_of_the_mean_size": 23.0, "mean_absolute_difference_in_changes_between_members_as_percent_of_their_mean_size": null}, "rev-vdW-DF2 against r²SCAN+rVV10": {"on_each_member's_sign": {"agree": 2, "disagree": 0}, "on_each_pair's_order": {"agree": 0, "disagree": 0, "too_close_to_tell": 1}, "mean_difference": 0.05, "mean_absolute_difference_as_percent_of_the_mean_size": 3.3, "mean_absolute_difference_in_changes_between_members_as_percent_of_their_mean_size": null}, "PBE0-D3(BJ) against r²SCAN+rVV10": {"on_each_member's_sign": {"agree": 2, "disagree": 0}, "on_each_pair's_order": {"agree": 0, "disagree": 0, "too_close_to_tell": 1}, "mean_difference": -0.035, "mean_absolute_difference_as_percent_of_the_mean_size": 2.3, "mean_absolute_difference_in_changes_between_members_as_percent_of_their_mean_size": null}}}]}